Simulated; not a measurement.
{"formula": "Y2Pd3ZnSi4", "space_group": "P-4m2", "property": "plasma frequency and Fermi velocity", "method": {"name": "r²SCAN", "program": "The DFT code and BoltzTraP2 26.3.1", "known_error": "In our tests on 28 metals, its plasma frequencies missed the measured ones by 13% in the median and were mostly too high, most of all in the magnets Fe and FeSn, at 1.7 and 2.6 times the measured."}, "notes": ["BoltzTraP2 interpolated the bands from 135 irreducible k-points. The sums over the Fermi surface are at 300 K, without spin–orbit coupling. The plasma frequency is Drude's, unscreened. All electrons are taken to have one mean free path λ, which isn't calculated. Correlations that make electrons heavier are left out."], "structure": {"cell": {"a": 4.089, "c": 10.203}, "sites": [["Y", "2g", 0, 0.5, 0.2508], ["Pd", "1a", 0, 0, 0], ["Pd", "2g", 0, 0.5, 0.626], ["Zn", "1b", 0.5, 0.5, 0], ["Si", "1c", 0.5, 0.5, 0.5], ["Si", "1d", 0, 0, 0.5], ["Si", "2g", 0, 0.5, 0.8607]], "relaxed_in": "r²SCAN", "starting_structure": "a calculated one from the Alexandria database"}, "values": {"plasma_frequency_eV": 4.96, "rms_fermi_velocity_1e5_m_per_s": 7.58, "resistivity_times_mean_free_path_1e-16_ohm_m2": 15.6, "lowest_plasma_frequency_eV": 3.4, "highest_plasma_frequency_eV": 5.57, "resistivity_times_mean_free_path_along_best_axis_1e-16_ohm_m2": 12.4, "resistivity_times_mean_free_path_along_worst_axis_1e-16_ohm_m2": 31.9}, "ground_state": {"method": "r²SCAN", "program": "dft", "energy_above_hull_meV_per_atom": 50, "magnetic_order": "none"}, "notes_on_the_results": {"notes": ["The plasma frequency is 5.57 eV in the ab plane and 3.40 along c, with a root mean square of 4.96. On their own k-mesh, these sums have 0.28 states per eV and atom at the Fermi level.", "The resistivity times λ is 12.4 × 10⁻¹⁶ Ω m² in the ab plane and 31.9 along c, with a harmonic mean of 15.6."]}, "run_times": {"this_property": ["r²SCAN single point with band energies (10 atoms, 256 k-points, bands at 56 k-points): 18 s on 4 vCPUs (AMD EPYC).", "r²SCAN single point with band energies, 2 runs (10 atoms, 256 k-points): 12 s (bands at 135 k-points) and 19 s (bands at 320 k-points) on 16 vCPUs (AMD EPYC).", "BoltzTraP2, band interpolation and Boltzmann transport, 2 runs (10 atoms, 5 bands): 11 s (56 irreducible k-points) and 12 s (135 irreducible k-points) on 4 vCPUs (Intel Xeon).", "Together these used 11 vCPU-minutes."]}}